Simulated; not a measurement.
{"formula": "C5H2BrI2N", "space_group": "Pnma", "property": "electric field gradients and quadrupole couplings", "method": {"name": "r²SCAN+rVV10", "program": "dft", "known_error": "In our tests on 74 crystals, 83 quadrupole couplings of various elements lay typically 10% from the measured ones, and within 25% four times in five, though small ones can be far off."}, "notes": ["The gradients are for atoms at rest. Vzz is the tensor's principal value of largest size. A coupling is the size of eQVzz/h, for the isotope's tabulated quadrupole moment Q (Stone, IAEA, INDC(NDS)-0833, 2021). A site's number counts its element's sites in the structure's order.", "Spin–orbit coupling is left out, which can move the gradients at and beside I. In our tests it moved some heavy elements' by next to nothing, and Bi's in Bi₂Se₃ by over half.", "Our tests had no ²H, and no ¹⁴N in a molecule. Where water or a CH₃, NH₃ or NH₄ group turns, a measured coupling is an average, and can be far smaller.", "The remaining notes are on the crystal's structure and ground state.", "In a crystal of molecules, the gap in r²SCAN+rVV10 was typically 35 to 45% narrower than by G₀W₀ in our tests."], "structure": {"cell": {"a": 12.063, "b": 6.853, "c": 9.546}, "sites": [["C", "4c", 0.0054, 0.25, 0.128], ["C", "4c", 0.0465, 0.25, 0.882], ["C", "4c", 0.0841, 0.25, 0.0205], ["C", "4c", 0.3932, 0.25, 0.4076], ["C", "4c", 0.4329, 0.25, 0.6423], ["H", "4c", 0.33, 0.25, 0.3269], ["H", "4c", 0.4013, 0.25, 0.7489], ["N", "4c", 0.3582, 0.25, 0.5398], ["I", "4c", 0.048, 0.25, 0.3411], ["I", "4c", 0.1556, 0.25, 0.7116], ["Br", "4c", 0.2369, 0.25, 0.0589]], "relaxed_in": "r²SCAN+rVV10", "starting_structure": "a measured one from the Crystallography Open Database"}, "values": {"sites": {"C1": {"Vzz_1e21_V_per_m2": -2.36, "asymmetry": 0.37}, "C2": {"Vzz_1e21_V_per_m2": -2.18, "asymmetry": 0.04}, "C3": {"Vzz_1e21_V_per_m2": -2.66, "asymmetry": 0.36}, "C4": {"Vzz_1e21_V_per_m2": 2.59, "asymmetry": 0.78}, "C5": {"Vzz_1e21_V_per_m2": 2.64, "asymmetry": 0.71}, "H1": {"Vzz_1e21_V_per_m2": 2.77, "asymmetry": 0.09, "isotope": "2H", "quadrupole_coupling_size_MHz": 0.191, "highest_NQR_line_MHz": 0.148}, "H2": {"Vzz_1e21_V_per_m2": 2.75, "asymmetry": 0.09, "isotope": "2H", "quadrupole_coupling_size_MHz": 0.19, "highest_NQR_line_MHz": 0.147}, "N": {"Vzz_1e21_V_per_m2": -8.8, "asymmetry": 0.29, "isotope": "14N", "quadrupole_coupling_size_MHz": 4.35, "highest_NQR_line_MHz": 3.58}, "I1": {"Vzz_1e21_V_per_m2": 116, "asymmetry": 0.09, "isotope": "127I", "quadrupole_coupling_size_MHz": 1933, "highest_NQR_line_MHz": 579}, "I2": {"Vzz_1e21_V_per_m2": 119, "asymmetry": 0.08, "isotope": "127I", "quadrupole_coupling_size_MHz": 1973, "highest_NQR_line_MHz": 591}, "Br": {"Vzz_1e21_V_per_m2": 78.6, "asymmetry": 0.15, "Vzz_axis": "towards a neighbouring C", "isotope": "79Br", "quadrupole_coupling_size_MHz": 587, "highest_NQR_line_MHz": 294}}}, "ground_state": {"method": "r²SCAN+rVV10", "program": "dft", "energy_above_hull_meV_per_atom": 377, "magnetic_order": "none"}, "notes_on_the_results": {"notes": ["Among the atoms of Br, Vzz lies along 2 different directions.", "By Löwdin's projections, Br's p orbital along the axis of Vzz holds 1.17 electrons, and the two across it 1.92 each on average. These counts move charge from anions to cations, so they compare only between sites with like neighbours, and to about 0.03 electron. In our tests such counts followed large changes of a gradient, but not always those of about 10%.", "The remaining notes are on the crystal's structure and ground state.", "Its volume ends 5% smaller than in the measured structure from which it began. The calculation leaves out thermal and zero-point expansion."]}, "run_times": {"this_property": ["r²SCAN+rVV10 single point with electric field gradients (44 atoms, 48 k-points): 23 s on 16 vCPUs (Intel Xeon).", "r²SCAN+rVV10 single point (44 atoms, 48 k-points): 49 s on 16 vCPUs (Intel Xeon).", "Together these used 19 vCPU-minutes."]}}